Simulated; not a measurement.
{"formula": "BaIn2Sn2", "space_group": "I4/mmm", "property": "optical response and colour of a metal", "method": {"name": "r²SCAN", "program": "dft", "known_error": "In our tests on 21 metals, its reflectance near 633 nm missed the measured one by 4 percentage points in the median, but by 19 to 28 in copper, TiN and AuAl₂, and in an earlier test by 38 in VN."}, "notes": ["The spectrum is that of independent particles, without local fields or spin–orbit coupling. The free electrons' damping isn't calculated, but taken as 0.1 eV. The transitions between bands are smeared by 0.1 eV, and their lifetimes, which would smooth peaks and dips, are left out.", "A reflectance is a flat surface's at normal incidence, and the colour is that of its mirror reflection in daylight. They and ε are means over polarisations. The film is free-standing and has that mean ε, and the sunlight is AM1.5G. The sphere is far smaller than the wavelength, and a value for a range is a mean over photon energy.", "The lowest plasmon is taken as the first energy at which ε₁ rises through zero with an ε₂ under 2, or under 5 if that zero is sharp. The strongest peak of energy loss can lie far higher. Over 8 eV ε₁ often grazes zero, so the plasmon can be many eV wide, and another zero could have counted. Its energy hasn't been tested against measurement.", "The remaining notes are on the crystal's structure and ground state.", "r²SCAN puts grey tin, the reference for Sn, about 0.1 eV per atom too far below white tin, the metal (against the real difference in Mehl et al., arXiv:2010.07168). So a metal's formation energy can be about 0.1 eV too high for each Sn atom, as our fit to measured intermetallics also finds, with a wide scatter. That changes its energy above the hull only where elemental Sn is a competing phase."], "values": {"unscreened_plasma_energy_of_free_electrons_eV": 5.75, "least_unscreened_plasma_energy_over_polarisations_eV": 2.1, "polarisation_of_plasmon_and_onset": "across c", "lowest_plasmon_eV": 10.65, "interband_onset_eV": null, "reflectance_percent": {"450 nm": 60, "550 nm": 58, "633 nm": 56, "650 nm": 57}, "permittivity_at_633_nm": {"ε1": 1.7, "ε2": 23}, "interband_ε2": {"0.5 eV": 24, "0.75 eV": 10, "1 eV": 7.3, "1.25 eV": 8.2, "1.5 eV": 17, "2 eV": 23, "3 eV": 17, "5 eV": 4.5}, "colour_CIELAB": {"L*": 81, "a*": 0, "b*": -2, "C*": 2}, "sunlight_absorbed_by_an_opaque_piece_percent": 38, "daylight_through_a_10_nm_film_percent": 19, "width_of_hyperbolic_range_eV": 0.72, "absorption_of_a_small_sphere_in_water_um2_per_um3": {"400 to 700 nm": 12, "700 to 1350 nm": 5.3}, "mean_interband_ε2_from_800_to_2500_nm": 11}, "structure": {"cell": {"a": 5.316, "c": 11.125}, "sites": [["Ba", "2a", 0, 0, 0], ["In", "4e", 0, 0, 0.3735], ["Sn", "4d", 0, 0.5, 0.25]], "relaxed_in": "r²SCAN", "starting_structure": "a calculated one from the Open Quantum Materials Database"}, "ground_state": {"method": "r²SCAN", "program": "dft", "energy_above_hull_meV_per_atom": 16, "magnetic_order": "none"}, "notes_on_the_results": {"notes": ["The free electrons' plasma energy is 5.75 eV (6.9 across c and 2.1 along c). The plasmon is given for light polarised across c, where the crystal conducts best. That polarisation's ε₁ first rises through zero at 1.53 eV, but with an ε₂ of 15 that is too damped to count as a plasmon. The lowest zero that is sharp, or has little loss, is the plasmon at 10.65 eV.", "Up to 8 eV, the mean ε₂ of the transitions between bands has a local peak of 25 at 1.8 eV. For light polarised across c, the ε₂ of the transitions between bands is already over 1 at 0.3 eV, the lowest energy that is looked at, so no onset is given. A clear window, in which it stays under 1 just above the plasmon, is looked for only where the plasmon lies under 5 eV.", "At 633 nm, by axis, ε is −3.3 + 21i across c and 12 + 27i along c. Depending on the polarisation, it reflects 57% across c and 54% along c, a contrast of 3 points.", "Between 0.5 and 5 eV, a small sphere of it in water absorbs with its most prominent peak at 1.40 eV, where its cross-section for each volume is 9.5 μm² per μm³ and ε is −5.4 + 11i for the polarisation that absorbs most. By 5 eV that cross-section has risen further, to 107. The sphere's plasmon needs ε₁ near −3.5 and a small ε₂.", "From 0.60 eV to 1.32 eV the crystal is hyperbolic: ε₁ is negative for one polarisation and positive for another, and in both larger in size than ε₂. The loss matters least at 1.16 eV, where ε is −22 + 9.3i across c and 24 + 10i along c. Its lower end is set by the positive ε₁, and just beyond it ε is 10 + 11i along c. Its upper end is set by the negative ε₁, and just beyond it ε is −9.5 + 9.6i across c."]}, "run_times": {"this_property": ["r²SCAN single point with independent-particle optics (5 atoms, 392 k-points, 196-point k-mesh for the optics, 81 bands, k·p interpolation between the k-points): 35 s on 4 vCPUs (AMD EPYC)."]}}